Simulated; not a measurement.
{"title": "The residual resistivity of NiSi2 (fluorite) with C between the sites, 2.9 for each 100 of all its sites", "composition, at.%": {"Ni": 32.4, "Si": 64.8, "C": 2.8}, "the perfect crystal": "NiSi2 (fluorite), Fm-3m (225)", "series": ["The residual resistivity of NiSi2 (fluorite) with C between the sites", "The residual resistivity of NiSi2 (fluorite) with defects, about 3 for each 100 of all the crystal's sites", "The residual resistivity of conductors with C between the sites, about 3 for each 100 of all the crystal's sites"], "method": "The Kubo–Greenwood formula, summed by our own script on the levels and velocities of plane-wave PAW DFT in VASP 6.6.1, in r²SCAN, PBEsol and LDA, all on structures that PBEsol relaxed at 520 eV on 2×2×2 k-points. Each method has one self-consistent run on each cell, on 8 other inequivalent k-points, at 400 eV, with a Gaussian smearing of 0.1 eV and the PBE PAW datasets C, Si and Ni. These cells have no spin, since PBEsol, begun with parallel moments, had kept none over 0.15 μB by the end of its relaxation, though its iterations can lose weak ones. A periodic cell conducts perfectly by itself, so each one's conductivity, as a mean over directions, was summed with an added scattering rate η of 0.1 to 0.5 eV (a Lorentzian's half width), and fitted to 1/(ρ + aη) + cη. The result is the cells' mean ρ, and the extrapolation is our own. The atoms are at rest, so it leaves out phonons, as well as grain boundaries, surfaces, spin–orbit coupling and localisation beyond the cell.", "structures found by": "Three supercells of different shapes each had 69 Ni and 138 Si sites. In each, 6 C atoms were put at random, but at least 2.45 Å apart, on images of one place. That place is the lowest that the learned potential PET-MAD found for a lone one, by relaxing it from 5 holes and points between neighbours. Each cell was shaken and relaxed on PET-MAD, and PBEsol then relaxed its atoms and its cell. The disorder is frozen in, and wasn't annealed. We didn't calculate whether the crystal would hold so much, or would hold it in this form, so a real film may instead have other defects, clusters or a second phase.", "our tests": "We compared about 680 of our results with about 3 defects for each 100 sites, in PBEsol, with the dilute limit by another method and program, which they needn't match exactly. In hosts with ample carriers, about 530 defects with no spin gave a median of 0.99 times that limit, with four fifths between 0.78 and 1.22 times, and all between 0.3 and 2.5. Another 70 weak scatterers, whose limit is under 5 µΩ·cm, gave 0.8 to 2.3 times, and 34 that were run with spin 0.2 to 1.9. In semimetals and other hosts with few carriers, 46 gave 0.1 to 3.3 times. That leaves out the cases that we call unresolved and ten whose guests lay in another place, and no larger amount was compared. The functionals share these errors, so their spread is no bound on them.", "lab check": "This method narrowly passed its lab check on crystals. r²SCAN (or PBEsol, for three with moments) was off by a factor of 1.32 on average, where our limit for passing is 1.35, against the measured residual resistivities of 21 crystals with 2 to 26% of vacancies or solutes. It gave 0.6 to 1.3 times the measured value, but 3.5 times for one nitride whose perfect crystal is unstable. It put in the right order all ten pairs that differ only in amount, and whose measured values differ by over 20%. None had interstitials or exchanged atoms, and none was of NiAl, TiN, Ru, Mo, Rh or Ir.", "doubts": ["Some of these results are doubtful; see the notes after them."], "results": {"r²SCAN": {"the residual resistivity, in µΩ·cm": 71.6, "the same from each cell alone, µΩ·cm": [55.8, 65.4, 93.5], "the same from η of 0.2 to 0.6 eV, µΩ·cm": 76.5, "the same for the perfect crystal, which should give zero, µΩ·cm": 1.5, "states at the Fermi level, per eV and atom": 0.25, "the perfect crystal's states there": 0.26}, "PBEsol": {"the residual resistivity, in µΩ·cm": 64.9, "the same from each cell alone, µΩ·cm": [55.9, 53.0, 85.7], "the same from η of 0.2 to 0.6 eV, µΩ·cm": 68.9, "the same for the perfect crystal, which should give zero, µΩ·cm": 0.9, "states at the Fermi level, per eV and atom": 0.28, "the perfect crystal's states there": 0.3}, "LDA": {"the residual resistivity, in µΩ·cm": 63.5, "the same from each cell alone, µΩ·cm": [56.3, 51.6, 82.5], "the same from η of 0.2 to 0.6 eV, µΩ·cm": 67.3, "the same for the perfect crystal, which should give zero, µΩ·cm": 0.8, "states at the Fermi level, per eV and atom": 0.28, "the perfect crystal's states there": 0.31}}, "the methods' range, as % of their mean": 12, "the resistivity over the number of defects for each 100 of all the sites, µΩ·cm": {"r²SCAN": 25, "PBEsol": 22, "LDA": 22}, "each element's rough share of the states at the Fermi level within the atoms' spheres, in r²SCAN, %": {"Ni": 66, "Si": 33, "C": 1}, "the relaxed cells, in PBEsol": {"density, g/cm³": 4.8, "the perfect crystal's density, g/cm³": 4.87, "swelling over the perfect crystal with as many sites, % by volume (unsure by 0.5 points or more)": 2.3, "a guest's mean number of host atoms within 1.25 times its distance from the second nearest": {"Si": 3.1, "Ni": 1.1}, "the largest principal strain of any cell against the perfect crystal, at equal volumes, % (unsure by up to 2 points)": 0.8, "rms move of the atoms from their sites, Å": 0.2, "shortest and typical distance from an atom of the first element to the nearest of the second, Å": {"C–C": [2.9, 4.6], "C–Ni": [1.88, 1.91], "C–Si": [1.8, 1.8], "Ni–Ni": [2.69, 3.69], "Ni–Si": [2.14, 2.3], "Si–Si": [2.41, 2.6]}}, "the first cell": {"vectors, Å": [[5.392, -8.162, 8.102], [-10.861, -8.236, -2.724], [8.101, -8.195, -10.845]], "atoms, Å": [["C", -9.3, -8.51, -3.51], ["C", 4.91, -6.75, 2.42], ["C", 1.31, -5.98, -3.05], ["C", -2.86, -17.68, 2.1], ["C", -0.33, -12.25, -10.31], ["C", 3.38, -12.12, 5.06], ["Si", 1.26, -15.09, -9.44], ["Si", 3.96, -12.3, -6.81], ["Si", 3.97, -12.27, -9.51], ["Si", 6.67, -9.55, -6.78], ["Si", 6.69, -9.52, -9.52], ["Si", -1.47, -15.13, -9.45], ["Si", 1.29, -17.81, -6.75], ["Si", 3.99, -15.04, -4.13], ["Si", 3.99, -14.99, -6.84], ["Si", 6.71, -12.3, -4.1], ["Si", 6.7, -12.27, -6.81], ["Si", -1.43, -17.82, -6.79], ["Si", -1.44, -17.77, -9.56], ["Si", 1.29, -15.16, -6.69], ["Si", 3.96, -17.61, -4.18], ["Si", 6.73, -15.07, -1.46], ["Si", 6.74, -15.0, -4.16], ["Si", 9.43, -12.28, -1.39], ["Si", 9.43, -12.25, -4.11], ["Si", 1.3, -17.82, -4.05], ["Si", 6.77, -17.67, -1.46], ["Si", 4.01, -6.87, -6.77], ["Si", 9.46, -15.0, -1.45], ["Si", 1.24, -20.48, -1.38], ["Si", 1.31, -20.49, -4.08], ["Si", 4.0, -17.73, -1.45], ["Si", -1.67, -12.64, -9.18], ["Si", 1.27, -9.61, -6.81], ["Si", -1.48, -15.2, -6.68], ["Si", 1.27, -12.33, -4.09], ["Si", 1.23, -12.37, -6.8], ["Si", 4.01, -9.58, -4.07], ["Si", 3.95, -9.63, -6.81], ["Si", -4.13, -15.11, -6.77], ["Si", -4.17, -15.19, -9.51], ["Si", -1.43, -12.37, -6.72], ["Si", 1.23, -15.03, -4.09], ["Si", 3.98, -12.36, -1.47], ["Si", 3.99, -12.32, -4.11], ["Si", 6.74, -9.57, -1.39], ["Si", 6.7, -9.61, -4.09], ["Si", -1.45, -15.1, -4.03], ["Si", 1.26, -17.76, -1.38], ["Si", 3.91, -15.06, 1.21], ["Si", 3.97, -15.06, -1.42], ["Si", 6.69, -12.42, 1.17], ["Si", 6.72, -12.35, -1.46], ["Si", -1.48, -17.84, -1.37], ["Si", -1.47, -17.83, -4.06], ["Si", 1.18, -15.04, -1.4], ["Si", 6.73, -15.05, 1.22], ["Si", -6.65, -12.36, -6.83], ["Si", 9.48, -12.45, 1.22], ["Si", -4.07, -9.55, -6.82], ["Si", -4.08, -12.36, -6.8], ["Si", -1.5, -9.65, -4.12], ["Si", -1.4, -9.59, -6.83], ["Si", 0.98, -7.17, -4.36], ["Si", -1.46, -12.32, -4.07], ["Si", 1.29, -9.58, -1.4], ["Si", 1.27, -9.66, -4.1], ["Si", 4.14, -6.81, -1.39], ["Si", 4.05, -6.83, -4.07], ["Si", -4.07, -12.31, -4.09], ["Si", -1.48, -15.05, -1.35], ["Si", 1.37, -12.24, 1.32], ["Si", 1.24, -12.3, -1.41], ["Si", 4.11, -9.46, 1.16], ["Si", 3.98, -9.54, -1.42], ["Si", -4.22, -14.9, -1.18], ["Si", -4.15, -15.09, -4.03], ["Si", -1.42, -12.3, -1.34], ["Si", 1.26, -15.01, 1.32], ["Si", 4.32, -12.03, 3.53], ["Si", 3.95, -12.29, 1.1], ["Si", 6.61, -10.02, 3.77], ["Si", 6.8, -9.79, 1.22], ["Si", -1.32, -14.94, 1.46], ["Si", 1.3, -4.37, -4.04], ["Si", -6.61, -9.54, -4.02], ["Si", -1.34, -18.05, 1.16], ["Si", -4.04, -6.87, -4.03], ["Si", -4.06, -9.55, -4.06], ["Si", -1.4, -6.96, -1.28], ["Si", -1.46, -6.9, -4.11], ["Si", 1.44, -4.15, -1.27], ["Si", -4.11, -12.32, -1.32], ["Si", -1.34, -9.59, 1.4], ["Si", -1.47, -9.66, -1.31], ["Si", 1.28, -6.73, 1.33], ["Si", 1.09, -6.84, -1.43], ["Si", -6.78, -12.26, -1.36], ["Si", -6.65, -12.19, -4.08], ["Si", -4.07, -9.61, -1.28], ["Si", -1.32, -12.3, 1.41], ["Si", 1.43, -9.49, 3.95], ["Si", 1.32, -9.46, 1.24], ["Si", 4.05, -6.55, 4.04], ["Si", 3.74, -6.49, 1.06], ["Si", -4.07, -12.3, 1.41], ["Si", -1.18, -14.8, 4.23], ["Si", -4.15, -4.17, -1.3], ["Si", 1.65, -12.07, 4.16], ["Si", 4.04, -9.5, 6.75], ["Si", 4.09, -9.47, 3.96], ["Si", -4.1, -14.83, 4.21], ["Si", -3.98, -15.09, 1.47], ["Si", -1.26, -12.23, 4.1], ["Si", 1.68, -1.8, -1.78], ["Si", -6.77, -6.83, -1.31], ["Si", -6.76, -9.56, -1.34], ["Si", 4.0, -15.06, -9.45], ["Si", -4.1, -6.91, -1.21], ["Si", 6.71, -12.22, -9.48], ["Si", -1.52, -4.15, -1.25], ["Si", -9.31, -9.29, -1.73], ["Si", -4.08, -9.63, 1.42], ["Si", 6.75, -14.95, -6.85], ["Si", -1.4, -6.8, 1.35], ["Si", 9.37, -12.15, -6.8], ["Si", 1.27, -3.86, 1.3], ["Si", 1.27, -17.76, -9.51], ["Si", 4.05, -20.44, -6.74], ["Si", 6.86, -17.6, -4.24], ["Si", -1.32, -9.53, 4.02], ["Si", 9.5, -14.95, -4.16], ["Si", 1.34, -6.74, 3.98], ["Si", 1.32, -20.46, -6.78], ["Si", -6.85, -12.27, 1.34], ["Si", 4.04, -17.77, -6.77], ["Si", 6.8, -20.31, -4.11], ["Si", 3.97, -9.59, -9.51], ["Si", 9.54, -17.66, -4.18], ["Si", 12.02, -14.96, -1.33], ["Si", 12.12, -14.91, -4.12], ["Si", 4.14, -20.53, -3.87], ["Si", -1.45, -14.92, -12.12], ["Si", 1.25, -12.53, -9.4], ["Ni", -0.08, -16.38, -10.87], ["Ni", 2.64, -13.7, -10.78], ["Ni", 5.31, -10.92, -10.85], ["Ni", -0.06, -19.11, -8.15], ["Ni", 2.64, -16.45, -8.11], ["Ni", 5.35, -13.61, -8.18], ["Ni", 7.99, -10.84, -8.13], ["Ni", 2.69, -19.13, -5.39], ["Ni", 5.39, -16.3, -5.56], ["Ni", 8.09, -13.61, -5.46], ["Ni", 5.45, -18.71, -2.97], ["Ni", 8.18, -16.31, -2.83], ["Ni", 10.78, -13.56, -2.75], ["Ni", -2.91, -13.75, -10.78], ["Ni", -2.8, -16.5, -8.12], ["Ni", -0.12, -13.91, -7.94], ["Ni", 2.56, -10.99, -8.18], ["Ni", 5.27, -8.24, -8.13], ["Ni", -0.09, -16.51, -5.35], ["Ni", 2.63, -13.68, -5.44], ["Ni", 5.33, -10.96, -5.44], ["Ni", -0.1, -19.16, -2.72], ["Ni", 2.56, -16.35, -2.75], ["Ni", 5.36, -13.72, -2.78], ["Ni", 8.07, -10.94, -2.74], ["Ni", 5.36, -16.38, -0.07], ["Ni", 8.09, -13.73, -0.14], ["Ni", -5.39, -13.77, -8.18], ["Ni", -2.76, -10.94, -8.15], ["Ni", -2.79, -13.74, -5.41], ["Ni", -0.1, -10.97, -5.45], ["Ni", 2.66, -8.24, -5.44], ["Ni", -2.82, -16.44, -2.69], ["Ni", -0.13, -13.66, -2.75], ["Ni", 2.64, -10.96, -2.75], ["Ni", 5.4, -8.23, -2.73], ["Ni", -0.15, -16.42, 0.0], ["Ni", 2.57, -13.7, -0.12], ["Ni", 5.35, -10.99, -0.18], ["Ni", 5.26, -13.72, 2.44], ["Ni", 8.11, -11.28, 2.52], ["Ni", -5.29, -10.91, -5.46], ["Ni", -2.77, -8.23, -5.49], ["Ni", -5.4, -13.62, -2.78], ["Ni", -2.8, -10.98, -2.69], ["Ni", -0.21, -8.43, -2.74], ["Ni", 3.04, -5.29, -2.64], ["Ni", -2.7, -13.63, 0.06], ["Ni", -0.04, -10.94, 0.0], ["Ni", 2.62, -8.08, -0.14], ["Ni", -2.54, -16.03, 3.03], ["Ni", 0.15, -13.53, 2.77], ["Ni", 2.75, -10.78, 2.45], ["Ni", 5.65, -8.47, 2.61], ["Ni", 5.26, -11.01, 5.42], ["Ni", -8.02, -10.95, -2.71], ["Ni", -5.35, -8.22, -2.6], ["Ni", -2.78, -5.7, -2.57], ["Ni", -5.44, -10.94, 0.05], ["Ni", -2.73, -8.28, 0.12], ["Ni", -0.07, -5.41, 0.0], ["Ni", -5.42, -13.62, 2.74], ["Ni", -2.68, -10.95, 2.75], ["Ni", -0.01, -8.15, 2.67], ["Ni", 2.51, -5.24, 2.66], ["Ni", -2.68, -13.54, 5.5], ["Ni", 0.12, -10.84, 5.34], ["Ni", 2.76, -8.08, 5.28], ["Ni", 13.3, -16.2, -2.67]]}, "notes_on_the_results": {"doubts": ["In r²SCAN, PBEsol and LDA the cells differ so much that the value is over 15% unsure."]}, "run_times": ["relaxations with the learned potential PET-MAD, and not DFT, 5 runs (55 to 213 atoms): 48 to 211 s each on 4 vCPUs (AMD EPYC, Intel Xeon).", "PBEsol test for moments, in VASP, 4 runs (207 to 213 atoms): 1,536 to 1,960 s each on 32 vCPUs (Intel Xeon).", "PBEsol relaxation, in VASP, 6 runs (207 to 213 atoms): 617 to 7,996 s each on 32 vCPUs (AMD EPYC).", "r²SCAN single point with optical matrix elements, in VASP, 6 runs (207 to 213 atoms): 1,464 to 3,043 s each on 32 vCPUs (AMD EPYC, Intel Xeon).", "PBEsol single point with optical matrix elements, in VASP, 6 runs (207 to 213 atoms): 966 to 2,230 s each on 32 vCPUs (AMD EPYC, Intel Xeon).", "LDA single point with optical matrix elements, in VASP, 6 runs (207 to 213 atoms): 966 to 2,823 s each on 32 vCPUs (AMD EPYC, Intel Xeon)."]}